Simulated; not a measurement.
{"material": "amorphous Si₅₇H₄₃ at 1.769 g/cm³", "family": "covalent amorphous films", "design": {"base": "Si", "second": "H", "second_percent": 43, "third": null, "third_percent": 0, "fourth": null, "fourth_percent": 0, "packing": 85}, "nominal_atomic_percent": {"H": 43.0, "Si": 57.0}, "method": "One cell of this glass, which learned potentials quenched from the melt and DFT then relaxed. One cell's values scatter about the glass's. Springs hindered gas molecules from forming while it was hot, and where there is Si they also hinder any O from bonding to C or H. The density is an input. So fast a quench leaves far more dangling bonds than a real film has, and the composition may really crystallise or unmix. VASP then calculated the cells in r²SCAN+rVV10 at one k-point, without spin. A cell counts as relaxed if no force is over 0.15 eV/Å. A learned potential proposes how the ions follow a strain or a field, and directions in which it slides are pinned. That can leave one cell's modulus a fifth too high. The moduli are Voigt's averages, an upper bound. Neighbours are counted within 0.4 Å of the sum of their covalent radii but not across four-membered rings, and their means are over the atoms other than hydrogen. The mean bond length averages each kind of bond's median, and leaves out bonds to hydrogen. The formation energy is from the elements' crystals and molecules, whose runs had their own cutoff and k-meshes, with no correction. The electrons' responses are plain r²SCAN's. The spectrum is of independent electrons on a finer mesh, with the empty bands raised by HSE06's shift. The index is at 633 nm, from ε∞ in a finite field, with that spectrum's dispersion. A defect's absorption can pull a cell's index below √ε∞.", "check_against_measurements": {"summary": "Against measurements on deposited films, at their measured densities, this method's mean error, and its root-mean-square error in a change, were: Young's modulus 15% high and 31% (9 cases, and 4 with no value); index 31% high and 76% (10 cases, and 7 with no value); dielectric constant κ 4% low and 23% (13 cases, and 1 with no value). Over amorphous materials of all sorts, they were 1% high and 2% for 50 bond lengths, and 1% high and 13% for 53 coordination numbers. The index did no better than predicting no change. No formation energy or thermal conductivity was compared.", "properties": {"Young's modulus": {"bar": "missed, with an error in a change of 31%, against a bar of 22% and 143% for predicting no change", "least_change_taken_as_resolved": "37%"}, "dielectric constant κ": {"bar": "missed, with an error in a change of 23%, against a bar of 15% and 40% for predicting no change", "least_change_taken_as_resolved": "27%"}, "mean bond length": {"bar": "missed, with an error in a change of 2.7% among films, against a bar of 2% and 22% for predicting no change", "least_change_taken_as_resolved": "4%"}, "mean coordination number": {"bar": "missed, with an error in a change of 13% (15% among films), against a bar of 10% and 69% for predicting no change", "least_change_taken_as_resolved": "17%"}}, "failed": {"refractive index": "an error in a change of 76%, against a bar of 3.5% and 18% for predicting no change"}}, "atoms_in_the_cell": {"H": 62, "Si": 82}, "density_g_per_cm3": 1.769, "youngs_modulus_gpa": 51.896, "mean_coordination": 3.988, "mean_bond_length_angstrom": 2.346, "formation_energy_ev_per_atom": 0.152, "pressure_gpa": 0.711, "static_dielectric_constant": 8.503, "refractive_index": 2.99, "bulk_modulus_gpa": 32.106, "shear_modulus_gpa": 21.085, "electronic_dielectric_constant": 7.264, "hse06_gap_between_levels_at_gamma_ev": 1.512, "failures": [], "structure_from_the_learned_potential": {"cubic_cell_side_angstrom": 13.046, "positions_angstrom": {"H": [[10.716, 2.959, 11.796], [2.343, 0.426, 8.637], [10.342, 12.238, 12.769], [4.722, 4.205, 4.539], [2.374, 2.779, 2.989], [5.18, 4.281, 2.032], [8.209, 6.774, 11.429], [7.254, 8.191, 5.094], [1.967, 3.514, 8.879], [11.835, 9.701, 6.557], [11.447, 5.684, 10.707], [10.971, 7.999, 10.596], [0.962, 1.346, 1.707], [1.12, 4.751, 6.755], [0.633, 11.382, 11.493], [0.598, 2.049, 7.606], [7.414, 3.434, 2.033], [2.272, 0.027, 12.697], [8.055, 0.732, 2.774], [9.735, 9.582, 9.807], [6.805, 8.317, 12.417], [12.531, 0.941, 6.433], [10.754, 5.329, 12.952], [10.456, 12.957, 7.028], [9.535, 7.043, 8.419], [12.337, 3.658, 6.105], [9.069, 0.899, 8.418], [12.644, 3.819, 8.864], [9.842, 11.007, 5.561], [0.263, 12.017, 3.765], [9.522, 3.332, 3.831], [3.51, 5.551, 1.936], [12.339, 10.142, 2.702], [12.625, 3.242, 2.176], [8.785, 12.469, 0.965], [6.004, 5.977, 3.399], [1.827, 1.147, 5.533], [0.86, 4.562, 10.813], [7.037, 6.137, 1.248], [1.01, 11.764, 1.061], [1.262, 8.928, 2.436], [7.327, 1.652, 4.546], [4.902, 1.429, 4.489], [8.904, 0.443, 5.838], [9.486, 2.587, 1.215], [12.016, 11.999, 9.023], [2.859, 12.197, 10.606], [9.574, 11.291, 8.163], [7.374, 5.243, 5.382], [3.416, 1.734, 7.341], [10.916, 7.691, 6.88], [1.038, 5.681, 8.794], [10.033, 10.573, 0.989], [10.017, 9.083, 12.195], [11.251, 12.879, 4.765], [3.56, 4.739, 9.638], [5.413, 0.783, 10.195], [10.417, 4.707, 9.216], [12.993, 2.111, 11.851], [12.698, 9.416, 10.695], [5.007, 7.17, 0.53], [9.069, 4.923, 1.202]], "Si": [[11.608, 0.079, 9.91], [4.439, 0.027, 4.248], [7.126, 5.573, 6.821], [11.565, 9.114, 3.448], [6.306, 8.955, 2.399], [9.449, 9.298, 0.505], [0.376, 1.335, 10.652], [2.755, 3.456, 13.009], [5.892, 8.334, 9.691], [5.766, 13.014, 0.674], [6.274, 11.78, 5.06], [4.78, 10.208, 10.516], [8.773, 10.49, 9.128], [7.691, 12.598, 1.95], [11.184, 4.594, 6.223], [4.866, 11.478, 8.508], [9.615, 2.121, 11.23], [3.854, 2.2, 11.332], [0.249, 6.916, 12.671], [7.095, 9.456, 0.279], [7.036, 6.711, 2.621], [11.612, 6.023, 0.904], [10.33, 4.569, 4.049], [4.07, 4.445, 5.859], [5.748, 2.056, 12.678], [2.045, 8.379, 8.112], [5.613, 10.181, 6.682], [4.891, 4.057, 0.588], [10.422, 7.714, 1.964], [2.843, 9.105, 11.291], [0.29, 6.951, 8.655], [4.501, 2.74, 7.421], [2.272, 9.94, 3.207], [4.135, 8.494, 3.316], [12.231, 4.603, 2.637], [2.807, 12.298, 7.847], [2.735, 6.68, 2.497], [10.038, 3.804, 8.098], [3.793, 0.097, 1.977], [8.436, 3.615, 0.974], [6.626, 1.768, 7.535], [4.007, 7.248, 8.836], [6.716, 4.39, 10.117], [12.086, 7.027, 10.633], [1.107, 11.246, 4.728], [8.743, 8.029, 5.245], [4.396, 8.333, 5.633], [0.888, 10.23, 10.589], [2.415, 11.374, 1.401], [4.946, 6.353, 6.835], [11.654, 12.823, 6.191], [7.885, 12.042, 10.617], [2.411, 0.403, 11.264], [9.917, 12.894, 11.504], [10.189, 1.684, 9.004], [3.291, 6.719, 11.041], [7.553, 10.734, 3.396], [0.675, 2.807, 8.872], [6.808, 6.569, 10.958], [6.351, 0.147, 9.218], [1.307, 10.585, 8.324], [1.802, 8.12, 0.94], [2.312, 1.968, 1.742], [12.044, 6.754, 6.673], [5.108, 6.152, 12.488], [7.246, 9.149, 8.023], [2.539, 12.88, 5.59], [6.2, 11.269, 12.123], [0.019, 7.713, 4.769], [7.636, 3.106, 11.871], [12.801, 10.832, 6.59], [0.889, 5.822, 3.696], [7.456, 0.691, 5.668], [7.717, 3.764, 8.116], [8.491, 7.325, 7.401], [4.521, 3.612, 9.603], [9.599, 10.03, 4.465], [9.149, 6.531, 3.521], [3.47, 9.585, 0.407], [2.112, 7.755, 5.905], [1.645, 5.232, 11.89], [1.959, 5.358, 5.693]]}}, "structure_relaxed_by_dft": {"cubic_cell_side_angstrom": 13.046, "positions_angstrom": {"H": [[10.751, 2.958, 11.721], [2.324, 0.439, 8.608], [10.334, 12.178, 12.739], [4.724, 4.203, 4.534], [2.358, 2.791, 3.012], [5.199, 4.267, 2.014], [8.216, 6.758, 11.421], [7.232, 8.194, 5.111], [1.993, 3.557, 8.965], [11.806, 9.686, 6.554], [11.412, 5.73, 10.778], [10.984, 8.072, 10.669], [0.936, 1.35, 1.709], [1.12, 4.798, 6.804], [0.637, 11.436, 11.497], [0.741, 2.089, 7.553], [7.459, 3.41, 2.023], [2.302, 0.012, 12.679], [8.087, 0.719, 2.778], [9.764, 9.607, 9.788], [6.812, 8.311, 12.399], [12.521, 0.928, 6.532], [10.777, 5.309, 12.963], [10.41, 12.906, 6.972], [9.559, 7.058, 8.437], [12.375, 3.687, 6.111], [9.032, 0.873, 8.387], [12.657, 3.783, 8.846], [9.839, 11.002, 5.58], [0.256, 11.965, 3.759], [9.528, 3.324, 3.851], [3.556, 5.509, 1.981], [12.327, 10.106, 2.661], [12.597, 3.218, 2.201], [8.749, 12.485, 0.901], [5.965, 5.988, 3.428], [1.784, 1.048, 5.475], [0.768, 4.605, 10.884], [7.008, 6.135, 1.253], [0.985, 11.781, 1.052], [1.259, 8.901, 2.42], [7.228, 1.669, 4.498], [4.863, 1.415, 4.509], [8.906, 0.483, 5.72], [9.587, 2.68, 1.172], [12.019, 11.971, 9.0], [2.906, 12.189, 10.559], [9.54, 11.322, 8.134], [7.385, 5.239, 5.39], [3.426, 1.711, 7.306], [10.925, 7.735, 6.856], [0.992, 5.675, 8.838], [9.953, 10.579, 1.176], [10.079, 9.218, 12.272], [11.314, 12.914, 4.742], [3.592, 4.751, 9.641], [5.415, 0.805, 10.184], [10.434, 4.671, 9.249], [13.016, 2.092, 11.811], [12.655, 9.465, 10.742], [5.005, 7.162, 0.519], [9.015, 5.007, 1.153]], "Si": [[11.599, 0.054, 9.876], [4.428, 0.008, 4.224], [7.142, 5.58, 6.831], [11.562, 9.091, 3.442], [6.324, 8.939, 2.41], [9.428, 9.329, 0.563], [0.386, 1.306, 10.61], [2.74, 3.47, 13.012], [5.876, 8.334, 9.69], [5.754, 13.037, 0.675], [6.275, 11.767, 5.038], [4.771, 10.216, 10.51], [8.773, 10.502, 9.12], [7.692, 12.605, 1.934], [11.21, 4.609, 6.245], [4.86, 11.48, 8.502], [9.635, 2.107, 11.203], [3.838, 2.193, 11.336], [0.25, 6.946, 12.73], [7.07, 9.449, 0.277], [7.021, 6.688, 2.638], [11.612, 6.009, 0.93], [10.322, 4.568, 4.085], [4.079, 4.44, 5.861], [5.766, 2.063, 12.652], [2.019, 8.387, 8.133], [5.624, 10.177, 6.682], [4.896, 4.051, 0.572], [10.391, 7.691, 1.971], [2.827, 9.125, 11.279], [0.261, 6.961, 8.701], [4.506, 2.722, 7.416], [2.294, 9.948, 3.167], [4.156, 8.487, 3.326], [12.225, 4.585, 2.664], [2.79, 12.292, 7.841], [2.766, 6.643, 2.516], [10.063, 3.786, 8.107], [3.769, 0.113, 1.95], [8.471, 3.647, 0.956], [6.644, 1.763, 7.512], [3.986, 7.249, 8.829], [6.73, 4.373, 10.108], [12.074, 7.066, 10.692], [1.077, 11.17, 4.723], [8.728, 8.027, 5.255], [4.414, 8.318, 5.643], [0.862, 10.253, 10.616], [2.392, 11.376, 1.351], [4.958, 6.34, 6.85], [11.655, 12.821, 6.187], [7.87, 12.04, 10.614], [2.424, 0.374, 11.238], [9.919, 12.879, 11.497], [10.164, 1.647, 8.968], [3.279, 6.722, 11.026], [7.577, 10.731, 3.38], [0.725, 2.802, 8.852], [6.813, 6.564, 10.942], [6.348, 0.154, 9.205], [1.28, 10.591, 8.346], [1.876, 8.127, 0.955], [2.283, 1.991, 1.749], [12.043, 6.778, 6.695], [5.105, 6.145, 12.471], [7.249, 9.142, 8.03], [2.535, 12.801, 5.564], [6.178, 11.273, 12.131], [0.029, 7.694, 4.762], [7.665, 3.097, 11.858], [12.783, 10.809, 6.598], [0.903, 5.789, 3.71], [7.442, 0.705, 5.609], [7.737, 3.753, 8.11], [8.513, 7.33, 7.416], [4.529, 3.597, 9.606], [9.605, 10.024, 4.48], [9.132, 6.52, 3.54], [3.531, 9.619, 0.374], [2.119, 7.755, 5.932], [1.631, 5.251, 11.915], [1.96, 5.356, 5.718]]}}, "run_times": ["melt and quenches on learned NEPs in LAMMPS, and an anneal on PET-MAD-S 1.6, 6 runs (144 to 145 atoms): 3,281 to 8,587 s each on 4 vCPUs (AMD EPYC, Intel Xeon).", "r²SCAN+rVV10 relaxation in VASP, 6 runs (144 to 145 atoms): 271 to 1,082 s each on 16 vCPUs (AMD EPYC, Intel Xeon).", "r²SCAN response to a field in VASP, 3 runs (144 atoms): 490 to 1,138 s each on 16 vCPUs (AMD EPYC, Intel Xeon).", "r²SCAN response to a field in VASP (again, by damped steps, as the Born charges had missed their sum rule) (144 atoms): 2,029 s on 16 vCPUs (AMD EPYC).", "r²SCAN+rVV10 force constants in VASP, 3 runs (144 atoms): 538 to 774 s each on 16 vCPUs (AMD EPYC).", "r²SCAN+rVV10 elastic constants in VASP, 6 runs (144 to 145 atoms): 697 to 1,214 s each on 16 vCPUs (AMD EPYC, Intel Xeon).", "HSE06 levels in VASP, 4 runs (144 atoms): 65 to 124 s each on 16 vCPUs (AMD EPYC, Intel Xeon).", "r²SCAN optical spectrum in VASP, 4 runs (144 atoms): 289 to 377 s each on 16 vCPUs (AMD EPYC, Intel Xeon).", "r²SCAN response to a field in VASP, with no result: 76 s on 16 vCPUs (AMD EPYC)."]}